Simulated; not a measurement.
{"formula": "ScTiSb", "space_group": "I4/mmm", "property": "magnetic ground state among collinear orders", "method": {"name": "r²SCAN", "program": "dft", "known_error": "On metals with no moment on V to Ni or in an f shell in our tests, it told rightly whether a magnet has a net moment or is an antiferromagnet in 4 of 7, gave moments to 7 of 18 that have no magnetic order, and made weak magnets' moments several times too large. Its competing phases and elements may have used any of our builds. Put on one zero, their energies agreed within 0.13 meV per atom in nine of ten, but about one magnetic run in fifty ended in another state."}, "notes": ["The moments are spins alone, and a site's is that within a sphere whose radius is about 0.4 of its atom's shortest bond.", "The values with spin–orbit coupling rest on a further run, with no atom moved and the spins started along c. All the others leave it out.", "r²SCAN can give a metal moments that are too large, or that the real one lacks, and can choose the wrong order."], "caution": "Some of these results are doubtful; see the notes after them.", "structure": {"cell": {"a": 4.086, "c": 15.28}, "sites": [["Sc", "4e", 0, 0, 0.1715], ["Ti", "4c", 0, 0.5, 0], ["Sb", "4e", 0, 0, 0.365]], "relaxed_in": "r²SCAN", "starting_structure": "a calculated one from the Open Quantum Materials Database"}, "values": {"magnetic_order": "antiferromagnetic", "kind_of_order_is_decided_in_this_method": true, "net_moment_μB_per_formula_unit": 0.0, "site_moments_μB": {"Ti": [1.08, -1.08]}, "with_spin_orbit": {"sizes_of_spin_moments_μB": {"Ti": 1.08}}, "without_it_on_the_same_k_points": {"sizes_of_spin_moments_μB": {"Ti": 1.08}}, "list_of_orders": [{"order": "the ground state's order (spins opposed in half of the Ti–Ti pairs at 2.87 Å, all of the other Ti–Ti pairs at 4.06 Å and all of the Ti–Ti pairs at 7.66 Å)", "energy_meV_per_magnetic_atom": -19.5}, {"order": "spins opposed in half of the Ti–Ti pairs at 2.87 Å, all of the other Ti–Ti pairs at 4.06 Å and half of the Ti–Ti pairs at 7.66 Å", "energy_meV_per_magnetic_atom": -15.9}, {"order": "spins opposed in 1/4 of the Ti–Ti pairs at 2.87 Å, half of the other Ti–Ti pairs at 4.06 Å and all of the Ti–Ti pairs at 7.66 Å", "energy_meV_per_magnetic_atom": -15.6}, {"order": "parallel spins (0.8 μB on Ti)", "energy_meV_per_magnetic_atom": 0}, {"order": "spins opposed in all of the Ti–Ti pairs at 2.87 Å, none of the other Ti–Ti pairs at 4.06 Å and all of the Ti–Ti pairs at 7.66 Å (0.2 μB on Ti)", "energy_meV_per_magnetic_atom": 52}]}, "ground_state": {"method": "r²SCAN", "program": "dft", "energy_above_hull_meV_per_atom": 10}, "notes_on_the_results": {"notes": ["By their coarse meshes of k-points, the list's energies can be several meV off.", "The crystal lies 10 meV per atom above another structure of this formula, one from Alexandria in space group P4/nmm.", "Spins are opposed in half of the Ti–Ti pairs at 2.89 Å and in all at 4.09 Å.", "This is the lowest state found from 11 collinear starts. The list's distances and energies, per Ti, are from rougher runs with fewer k-points, on the structure relaxed from parallel spins. With the two compared states relaxed and with the full k-points, this state lies 21 meV per Ti below parallel spins. The list leaves out further states, from −11.8 up.", "In its magnetic order, a distortion strains the crystal by up to 0.3%, which is averaged out in the structure that is given."]}}